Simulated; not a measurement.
{"formula": "LaRhSi2", "space_group": "Cmcm", "property": "surface energy and work function", "of": {"face": "(0 0 1)", "termination": "LaRhSi2, with LaRhSi2 at 2.10 Å beneath it as cut"}, "method": {"name": "r²SCAN on a slab", "program": "dft", "known_error": "In our r²SCAN tests, work functions were 0.2 eV too low on average and up to 0.7 (37 faces of 16 crystals), and five elements' mean surface energies within 21% of measurement; compounds' are untested."}, "notes": ["The surface stress is rough: in our test on one face of a metal, it went from 0.8 to 1.9 N/m with the mesh and the thickness.", "The cut breaks 16.3 La–Si (3.22 Å), 10.9 La–Rh (3.28 Å), 5.4 Rh–Si (2.41 Å) and 2.7 Si–Si (2.50 Å) bonds per nm², for the two new faces together.", "The slab is bare and stoichiometric. A learned potential (PET-OMat) chose its cut and starting positions, from which r²SCAN relaxed it. A reconstruction may have been missed, and no other thickness was tried."], "values": {"surface_energy_J_per_m2": 1.3, "work_function_eV": 3.71, "tensile_surface_stress_averaged_over_directions_N_per_m": 2.0, "outer_atoms_move_out_from_slab_middle_A": {"La": -0.04, "Rh": 0.01, "Si": {"least": -0.17, "greatest": -0.02}}}, "structure": {"cell": {"a": 4.339, "b": 16.95, "c": 4.205}, "sites": [["La", "4c", 0, 0.1058, 0.25], ["Rh", "4c", 0, 0.3192, 0.25], ["Si", "4c", 0, 0.4598, 0.25], ["Si", "4c", 0, 0.7505, 0.25]], "relaxed_in": "r²SCAN", "starting_structure": "a calculated one from the Open Quantum Materials Database", "slab": {"atoms": 24, "thickness_A": 12.6, "surface_cell": {"a": 4.34, "b": 8.75, "gamma": 75.6}}}, "ground_state": {"method": "r²SCAN", "program": "dft", "energy_above_hull_meV_per_atom": 5, "magnetic_order": "none"}, "run_times": {"this_property": ["The learned potential PET-OMat, first guess at the structure, which DFT may not use (8 atoms): 7 s on 4 vCPUs (AMD EPYC).", "The learned potential PET-OMat, screening and relaxations of candidate slabs, 4 runs (at most 112 atoms): from 17 s (1 face) to 2.8 min (13 faces) on 16 vCPUs (Intel Xeon), summing to 4.2 min.", "r²SCAN relaxation in a fixed cell, 5 runs (cell with vacuum): from 26 s (24 atoms, 45 k-points, 6 steps) to 45 s (32 atoms, 36 k-points, 5 steps) on 16 vCPUs (AMD EPYC), summing to 2.9 min.", "r²SCAN single point, 9 runs: from 20 s (8 atoms, 1,456 k-points) to 42 s (32 atoms, 81 k-points, cell with vacuum) on 16 vCPUs (AMD EPYC), summing to 4.2 min.", "Together these used 3.0 vCPU-hours.", "These runs were for 5 cuts of its faces together."]}}